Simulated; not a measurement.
{"property": "capture of carriers at a defect's level", "host": "anatase TiO₂", "formula": "TiO2", "space_group": "I4_1/amd", "defect": "Co on a site of Ti", "symbol": "Co_Ti", "level": "(+2/+1)", "method": "Every value is calculated by DFT, and not measured, in our plane-wave PAW DFT code. Each is under its method's name: the screened hybrid HSE06; DD-r²SCAN, which is r²SCAN with a share of 1/ε∞ = 0.166 of unscreened exact exchange; the middle-range hybrid HISS; or plain r²SCAN, whose gap is too narrow. The cell has 162 sites, on r²SCAN's lattice, with one mean-value k-point and smooth cutoffs centred on 510 eV (HSE06 and HISS) and 540 eV (DD-r²SCAN and r²SCAN). Each charge's start came from a search of many sites, shapes and spins in r²SCAN and HSE06. HSE06 relaxed those starts. To find two states that a downhill path joins, one charge's structure is then given the other charge and relaxed. Each method relaxed both states at those spins, and followed each along the line through the minima, with closed shells kept unpolarised. Lower electronic states were searched for at both minima's structures, and not at the other points. The points take a looser SCF tolerance than the default, which moved a test's energy by under 0.2 meV. Where the carrier leaves its orbital on the defect, the difference of the two curves is extended as a straight line. Levels have Kumagai and Oba's correction (Phys. Rev. B 89, 195205), and count from that method's own band edges. The ions beyond the cell are added, as a second vibration that a point charge displaces, to the relaxation energies, Huang–Rhys factors, light, barriers and cross-sections. Cross-sections follow Alkauskas, Yan and Van de Walle (Phys. Rev. B 90, 075202), on each method's anharmonic curves. All take HSE06's electron–phonon coupling with the bands within 26 meV of the edge, uncorrected for the cell's charge, and a point charge's Sommerfeld factor at HSE06's harmonic mean mass. That analysis is by our own code. There is no spin–orbit coupling, dispersion term, vibrational entropy or narrowing of the gap by vibrations.", "lab_check": {"result": "This kind missed most of the marks that were set before it was compared with measurements. Only its levels passed. The figures are HSE06's, mostly for Si, Ge and GaN, and no gate oxide or silicon nitride was checked.", "levels": "Passed in HSE06 and DD-r²SCAN, and missed in the other two. 55 of 57 were found, and missed by 0.13 eV on average (10% of the gap), and by up to 0.67. DD-r²SCAN's missed by 0.13, HISS's by 0.18 and r²SCAN's by 0.28. Differences within a host missed by 0.14 eV, which is 90% of their mean size, though those over 0.2 eV had the right sign in 93% of pairs. The only three in oxides (Ga₂O₃ and ZnO) were all about 0.4 eV too shallow (34 to 71% of their depth). HSE06's gaps of GaN and AlN are 8% too narrow, and the other hybrids' 5 to 16% too wide. Oxides' gaps may be further off.", "relaxation_energies": "Missed. 20 were too large by 0.17 eV on average (53% of the measured mean), as an offset and not a factor, and the other hybrids' were larger still. In GaN about 0.07 eV of that comes from how the measured ones are defined. Changes within a host were good to 28%, and those over 0.1 eV had the right sign in 96% of pairs. Ten phonon energies were 37% too low, largely as they leave out the ions beyond the cell.", "light": "Missed. All 16 energies were too low, by 0.45 eV on average (17%; DD-r²SCAN's missed by 12% and HISS's by 11%) and by up to 1.3 in ZnO, though changes over 0.2 eV within a host all had the right sign. Ten widths in GaN were within 11% on average, but their order was unreliable.", "cross_sections": "Missed badly. 30 of 44 got a value. The 16 that release under three times their relaxation energy were off by a median factor of 10, and by up to 10⁵. The other 14 were off by a median factor of about 6,000, and by up to 10¹⁰ or more, nearly all too low, as were all 7 at attractive centres.", "barriers": "Missed. The cross-sections' own had a value for only 11, which missed by 0.02 eV on average, or as much as their size. Of the 16 classical barriers on the curves, 8 were under 0.1 eV, and the rest were 0.12 to 2.3 eV. So a high barrier or a small cross-section here doesn't show that the real capture is slow."}, "known_error": "A random sample, of 69 levels of 25 defects, was repeated in HSE06 in a cell about twice as large, at one k-point. In gaps over 2 eV the levels moved by 0.3% of the gap on average, the relaxation energies by 1.5% of their mean and the barriers by 5% of theirs. In narrower gaps those were 1.3%, 7% and 27%, the last mostly in a few cases. Cross-sections typically moved under twofold, but at worst by over 10⁵ (in Ge). By the later, fuller set of those repeats, about one in nine distances between the minima, and one in seven Huang–Rhys factors, moved by 10% or more. Searching 26 crossings in all coordinates changed their barriers by about 20% of their mean, and lowered 5 by over 0.1 eV. In a small cell, VASP's HSE06 repeated 172 sums of the two relaxation energies to 0.3% of their mean in the wider gaps, and to 0.5% in the narrower. In one more it ended in another electronic state, and was 55% higher. A barrier that rests on an extended curve is rough. Searching 47 defects again, with three times the random moves, found a state that was over 0.1 eV lower at 5 of their 154 stable charges (3%), all in oxides.", "definitions": "Q is the mass-weighted distance along the straight line from the higher charge's minimum (x = 0) to the lower's (x = 1). A charge's relaxation energy is its energy at the other's structure above its own minimum. Its phonon energy is from the cell's curvature along Q about that minimum, and its Huang–Rhys factor counts the phonons in its relaxation. A barrier on the curves is the least classical energy at which the two states meet, with the carrier at its band's edge. Tunnelling or a crossing off the line can make a real activation energy far lower, and a repulsive centre's field adds to it. Marcus's is (released − λ)²/4λ, for the mean relaxation energy λ, where the two are within twofold. A capture is inverted if it releases more than the final charge's relaxation energy. Light's energies are vertical ones, between the level and that band's edge. They're given where they lie in the gap and both charges keep the carrier on the defect, and don't show that it glows. A width is at half height, for a Gaussian. It takes one vibration along the line for all those in the cell, and so is narrower than they would give wherever soft and stiff ones both take part. A cross-section is for direct capture by many phonons alone, into one final structure, and is the coefficient over √(3kT/m), with the density-of-states mass. It leaves out capture through excited or hydrogen-like states, other vibrations, Auger capture and light, so a real one can be far larger. The carrier is taken to be in its band, though many oxides trap holes by themselves. A host's atom between the sites, with an empty site beside it, has sometimes just swung aside by about 1 Å, with its bonds whole. A small v is a vacancy.", "notes_with_values_in_HSE06_unless_they_name_another_method": ["In this host HSE06 traps a hole with no defect, about 0.51 eV from its band's edge. So a defect binds one only by as much as its level is deeper than that.", "Some of these results are doubtful; see the notes after them."], "band_gap_eV": {"HSE06": 3.68, "DD-r²SCAN": 3.97, "HISS": 4.47, "r²SCAN": 2.52}, "level_above_valence_band_eV": {"HSE06": 0.86, "DD-r²SCAN": 1.07, "HISS": 1.17, "r²SCAN": 0.14}, "distance_between_the_minima_u½Å": {"HSE06": 1.69, "DD-r²SCAN": 1.58, "HISS": 1.46, "r²SCAN": 2.6}, "longest_move_of_an_atom_Å": {"HSE06": 0.1, "DD-r²SCAN": 0.09, "HISS": 0.09, "r²SCAN": 0.22}, "part_of_each_relaxation_energy_from_ions_beyond_the_cell_eV": 0.24, "states": [{"charge": 2, "net_spin_μB": 3, "structure_in_HSE06": "One Co lies on a 6-fold site of Ti, with 6 O at 1.77 to 1.93 Å.", "relaxation_energy_eV": {"HSE06": 0.72, "DD-r²SCAN": 0.72, "HISS": 0.82}, "phonon_energy_meV": {"HSE06": 39, "DD-r²SCAN": 42, "HISS": 49}, "Huang_Rhys_factor": {"HSE06": 15.0, "DD-r²SCAN": 14.0, "HISS": 14.0}}, {"charge": 1, "net_spin_μB": 2, "structure_in_HSE06": "One Co lies on a 6-fold site of Ti, with 6 O at 1.79 to 1.90 Å.", "relaxation_energy_eV": {"HSE06": 0.82, "DD-r²SCAN": 0.81, "HISS": 0.9, "r²SCAN": 0.93}, "phonon_energy_meV": {"HSE06": 41, "DD-r²SCAN": 43, "HISS": 51}, "Huang_Rhys_factor": {"HSE06": 16.0, "DD-r²SCAN": 15.0, "HISS": 15.0}}], "electron_capture": {"reaction": "Co_Ti(+2) + e⁻ → Co_Ti(+1)", "centre": "attractive", "energy_released_eV": {"HSE06": 2.82, "DD-r²SCAN": 2.9, "HISS": 3.29, "r²SCAN": 2.38}, "barrier_rests_on_an_extended_curve_in": "HSE06 and DD-r²SCAN", "Marcus's_barrier_eV": {"HSE06": 1.37, "DD-r²SCAN": 1.5, "HISS": 1.71}, "emitted_light_eV": {"HSE06": 2.0, "DD-r²SCAN": 2.1, "HISS": 2.39, "r²SCAN": 1.45}, "its_width_at_0_K_eV": {"HSE06": 0.52, "DD-r²SCAN": 0.53, "HISS": 0.58}, "absorbed_light_that_frees_the_carrier_eV": {"HSE06": 3.54, "DD-r²SCAN": 3.62, "HISS": 4.11}, "doubts_on_the_cross_section": "In HSE06 the capture releases over three times its relaxation energy, where one vibration gives far too little, and other routes usually take over. An attractive centre often captures much faster through its hydrogen-like states.", "direct_multiphonon_cross_section_at_300_K_cm²": {"HSE06": "under 1e-24", "DD-r²SCAN": "under 1e-24", "HISS": "under 1e-24"}, "in_HSE06": {"coupling_eV_per_u½Å": 0.0051, "coupling_taken_at": "Co_Ti(+2)", "Sommerfeld_factor_at_300_K": 5.4}}, "hole_capture": {"reaction": "Co_Ti(+1) + h⁺ → Co_Ti(+2)", "centre": "repulsive", "energy_released_eV": {"HSE06": 0.86, "DD-r²SCAN": 1.07, "HISS": 1.17, "r²SCAN": 0.14}, "barrier_rests_on_an_extended_curve_in": "HSE06, DD-r²SCAN and HISS", "barrier_on_the_curves_eV": {"HSE06": 0.0, "DD-r²SCAN": 0.04, "HISS": 0.04}, "Marcus's_barrier_eV": {"HSE06": 0.0, "DD-r²SCAN": 0.03, "HISS": 0.03}, "emitted_light_eV": {"HSE06": 0.14, "DD-r²SCAN": 0.35, "HISS": 0.35}, "absorbed_light_that_frees_the_carrier_eV": {"HSE06": 1.68, "DD-r²SCAN": 1.87, "HISS": 2.08, "r²SCAN": 1.07}, "direct_multiphonon_cross_section_at_300_K_cm²": {"HSE06": 1.5e-15, "DD-r²SCAN": 6.7e-16, "HISS": 5.7e-16}, "its_range_among_the_hybrids_in_decades": 0.4, "in_HSE06": {"coupling_eV_per_u½Å": 0.035, "coupling_taken_at": "Co_Ti(+2)", "Sommerfeld_factor_at_300_K": 0.14, "coefficient_at_300_K_cm³_per_s": 1.5e-08, "cross_section_cm²": {"150 K": 1e-15, "450 K": 1.7e-15}, "its_activation_energy_near_300_K_eV": 0.01}}, "agreement_between_methods": {"the_level_lies": {"in the gap's lower half": "HSE06, DD-r²SCAN, HISS and r²SCAN"}, "the_lower_barrier_on_the_curves_is": {"the hole's": "HSE06, DD-r²SCAN and HISS"}, "the_electron's_capture_is": {"inverted": "HSE06, DD-r²SCAN and HISS"}, "the_hole's_capture_is": {"inverted": "HSE06, DD-r²SCAN and HISS"}, "range_of_λ_among_the_hybrids_as_percent_of_its_mean": 13}, "atoms_in_HSE06": {"orbital_that_takes_the_carrier": "By Löwdin's projections at x = 0.5 and one k-point, which can make like atoms differ, it has 72% on Co1 (mostly d), 12% on O1 (mostly p) and 6% on O2 (mostly p), and 0% on the half of the atoms that is furthest from the defect.", "bonds_and_near_distances_that_change_most_Å_from_+2_to_+1": ["O1–Co1 1.766 → 1.895", "Ti1–O1 2.074 → 1.949", "Ti3–O2 2.393 → 2.287", "O1–Ti2 2.015 → 1.910", "Ti4–O2 2.215 → 2.136", "Ti1–O7 1.856 → 1.930"], "columns": "atom | place at x = 0, in Å from the defect's middle | move to x = 1, in Å | moments at x = 0 and 1, in μB | Bader charges likewise", "nearest_atoms": ["Co1 | 0.00 0.00 0.00 | 0.02 0.02 0.06 | 1.04 0.58 | 1.79 1.72", "O2 | 1.76 0.00 0.17 | 0.03 0.06 0.06 | 0.84 0.66 | -0.66 -0.80", "O3 | 0.00 1.82 -0.11 | 0.05 -0.03 0.00 | 0.80 0.66 | -0.68 -0.80", "O4 | -1.80 0.02 0.43 | -0.04 -0.01 0.00 | 0.03 0.01 | -1.11 -1.14", "O5 | 0.01 -1.85 -0.34 | 0.00 0.01 0.03 | -0.02 0.01 | -1.12 -1.14", "Ti1 | 0.00 -1.93 -2.30 | 0.01 0.09 0.02 | 0.00 0.00 | 2.45 2.46", "Ti2 | 0.00 1.98 -2.43 | 0.01 -0.09 0.03 | 0.00 0.00 | 2.43 2.44", "Ti3 | 1.89 0.01 2.56 | -0.01 0.01 -0.04 | 0.01 0.00 | 2.43 2.44", "Ti4 | 3.97 0.01 0.01 | -0.05 0.01 0.00 | 0.01 0.00 | 2.42 2.44", "O7 | 0.02 -3.74 -1.90 | 0.00 0.01 0.02 | 0.00 0.00 | -1.21 -1.22"]}, "curves_in_HSE06": {"columns": "x | Q in u½Å | the cell's energy in eV above its own minimum, of Co_Ti(+2) | of Co_Ti(+1). Brackets mark a point that the curve leaves out, as one charge's electrons are changing their state there or before it, and a dash one that wasn't obtained.", "points": ["-2.05 | -3.45 | 2.627 | –", "-1.55 | -2.61 | 1.422 | –", "-1.05 | -1.76 | 0.618 | (2.255)", "-0.52 | -0.89 | 0.149 | 1.353", "0.00 | 0.00 | 0.000 | 0.577", "0.25 | 0.42 | 0.032 | 0.324", "0.50 | 0.84 | 0.127 | 0.144", "0.75 | 1.26 | 0.281 | 0.036", "1.00 | 1.69 | (0.474) | 0.000", "1.49 | 2.52 | (0.939) | 0.142", "2.01 | 3.39 | – | 0.608", "2.52 | 4.25 | – | 1.412", "3.04 | 5.12 | – | 2.610"]}, "host_crystal": {"primitive_cell_Å": ["-3.7775 0.0000 0.0000", "0.0000 -3.7775 0.0000", "1.8888 1.8888 4.7904"], "supercell_matrix": [[2, -1, 2], [1, -2, -2], [4, 1, 1]], "nearest_image_Å": 12.8, "means_over_directions_in_r²SCAN": {"optical_permittivity": 6.02, "static_permittivity": 47.8, "mean_longitudinal_optical_phonon_meV": 100}, "masses_of_one_band_and_valley_in_HSE06": {"electron": {"density_of_states": 0.86, "harmonic_mean": 0.61}, "hole": {"density_of_states": 1.5, "harmonic_mean": 1.4}}}, "notes_on_the_results": {"notes_with_values_in_HSE06_unless_they_name_another_method": ["The search for starts, in HSE06 or r²SCAN, met a state well under its own lowest Co_Ti(+2), at this charge or another, in which the host had rearranged further or another defect had formed. That state wasn't taken as a start.", "In the search for starts Co_Ti(+2) had another spin within 0.1 eV, so its spin is undecided.", "This Co_Ti(+1) lies 0.11 eV above the lowest that was found at that charge, and so is metastable. The level between the two charges' lowest states is at 0.74 eV from the valence band's edge.", "The search for starts, in HSE06 or r²SCAN, met a state well under its own lowest Co_Ti(+1), at this charge or another, in which the host had rearranged further or another defect had formed. That state wasn't taken as a start.", "In HSE06, DD-r²SCAN and HISS the carrier changes its orbital on the defect between the minima. The curves keep to one orbital, so barriers beyond that change are less sure.", "In r²SCAN the two states didn't keep one localised orbital and their own minima along the line, so there are no curves.", "With no defect, this host traps two holes in HSE06 as an O–O bond, and this level is little deeper than that, if at all. "]}, "run_times": ["HSE06 relaxation and search for lower electronic states in our DFT code, 4 runs (162 atoms): 46 to 71 s each on one H100.", "HSE06 in our DFT code: both charges' relaxations, the points of both curves, and the searches for lower electronic states (162 atoms): 382 s on one H100.", "HSE06 relaxation of the perfect supercell, and band edges in the primitive cell, in our DFT code (162 atoms): 15 s on one H100.", "HSE06 electron–phonon couplings with the band edges in our DFT code (162 atoms): 143 s on one H100.", "DD-r²SCAN in our DFT code: both charges' relaxations, the points of both curves, and the searches for lower electronic states (162 atoms): 532 s on one H100.", "DD-r²SCAN relaxation of the perfect supercell, and band edges in the primitive cell, in our DFT code (162 atoms): 18 s on one H100.", "HISS in our DFT code: both charges' relaxations, the points of both curves, and the searches for lower electronic states (162 atoms): 635 s on one H100.", "HISS relaxation of the perfect supercell, and band edges in the primitive cell, in our DFT code (162 atoms): 43 s on one H100.", "r²SCAN in our DFT code: both charges' relaxations, the points of both curves, and the searches for lower electronic states (162 atoms): 1,536 s on 32 vCPUs (AMD EPYC 9755).", "r²SCAN relaxation of the perfect supercell, and band edges in the primitive cell, in our DFT code (162 atoms): 27 s on 32 vCPUs (AMD EPYC 9755)."]}